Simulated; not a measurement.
{"formula": "V2O5", "space_group": "Cmcm", "property": "large polarons", "method": {"name": "r²SCAN+rVV10, by Fröhlich's model and Feynman's solution of it, from the band masses, the Born charges and the vibrations at Γ, with the response to a field in r²SCAN", "program": "dft", "known_error": "In our tests on six simple semiconductors and halides, the electrons' coupling lay within 20% of the value that follows from measurements in five (listed by Devreese, arXiv:cond-mat/0004497) and was half of it in CuCl (whose measured phonon we took from memory), and holes, edges of d or f bands and compounds of Pb, Bi or Po weren't tested."}, "notes": ["Masses are in electron masses, at the polar phonons' energy from each band edge, and α is the Fröhlich coupling. The model leaves out short-range forces, which can trap a carrier whatever its α.", "Here k is in the reciprocal vectors of the cell that is given.", "The remaining notes are on the crystal's structure and ground state.", "In our tests on thirteen oxides of pentavalent V, the gap in r²SCAN was from 13% narrower than the measured one to 30% wider, and more often wider."], "caution": "The crystal's structure or ground state is in some doubt; see the notes after the results.", "structure": {"cell": {"a": 3.529, "b": 9.737, "c": 11.371}, "sites": [["V", "8f", 0, 0.2031, 0.1047], ["O", "4c", 0, 0.2706, 0.25], ["O", "8f", 0, 0.0433, 0.1197], ["O", "8f", 0, 0.2506, 0.5682]], "relaxed_in": "r²SCAN+rVV10", "starting_structure": "a calculated one from the Alexandria database"}, "values": {"electron_frohlich_coupling": 3.56, "electron_polaron_binding_meV": 314, "electron_polaron_mass_m_e": 11, "hole_frohlich_coupling": null, "hole_polaron_binding_meV": null, "hole_polaron_mass_m_e": null, "mean_longitudinal_polar_phonon_meV": 86}, "ground_state": {"method": "r²SCAN+rVV10", "program": "dft", "energy_above_hull_meV_per_atom": 58, "magnetic_order": "none"}, "notes_on_the_results": {"notes": ["ε∞ is 4.33 and ε₀ is 12.4, and 1/ε∞ − 1/ε₀, as a mean over directions, is 0.142. The longitudinal polar modes that screen most lie between 56 and 114 meV.", "Electrons, at the zone-boundary point k = (0, 1, 0): the conductivity mass is 4.0, and α uses ⟨√m⟩² = 3.9. Summed over the polar modes, α is 3.56, and with a mean phonon of 84 meV the length √(ħ/2mω) is 3.4 Å. The polaron is bound by 314 meV, and its mass is 11. With the band's anisotropy, the coupling adds to the polaron's mass, to first order, as α = 4.52 would in a round band. By direction and band, the masses run from about 1.7 to 21 or more, so one mass stands for them only roughly. So heavy a carrier, with so short a length, may really be a small polaron, which this model doesn't describe. Many carriers would lie further from the edge than the band was followed, so the conductivity mass and the polaron's mass are rough.", "Holes, at a point near k = (0.33, 1, 0.33): the conductivity mass is 6.6, and α uses ⟨√m⟩² = 6.5. Summed over the polar modes, α is 4.60, and with a mean phonon of 85 meV the length √(ħ/2mω) is 2.6 Å. The polaron is bound by 416 meV, and its mass is 34. With the band's anisotropy, the coupling adds to the polaron's mass, to first order, as α = 6.44 would in a round band. By direction and band, the masses run from about 2.2 to 21 or more, so one mass stands for them only roughly. The polaron's binding and mass are unsure, and α is rough, since the length is too short for a model that treats the crystal as a continuum. Many carriers would lie further from the edge than the band was followed, so the conductivity mass and the polaron's mass are rough. None of these numbers for the holes counts as a value, since in r²SCAN+rVV10 another valley at a point near k = (0.38, 0, 0.33), or a flat stretch of the band, lies within 0.05 eV of their edge, and the model leaves that out.", "Each band within 0.12 eV of an edge is calculated out to 0.4 Å⁻¹ from it, and interpolated smoothly between the calculated directions. The conductivity mass is from the carriers' mean squared speed in those bands, by Boltzmann's weights. Their kT is set to two fifths of the phonons' energy, so that a parabolic band's current would be carried at that energy.", "For the coupling and the range of masses, a band is taken as a parabola in each direction, which understates α and the polaron's mass where it flattens further out. Where it doesn't reach the phonons' energy, the parabola is fitted where it comes nearest to that, and is rough. In the coupling, a split-off band counts by its Boltzmann factor at 300 K, or is left out if it's over 0.04 eV away and flat in some direction. A polaron's mass is the conductivity mass times the factor that Feynman's whole solution gives for the ellipsoid that best fits its band.", "The remaining notes are on the crystal's structure and ground state.", "The crystal lies 58 meV per atom above another structure of this formula, one from our own calculations in space group P4/n.", "Another structure of this formula, a measured one (COD 2020756) in space group Pmmn, lies 44 meV per atom below the crystal."]}, "run_times": {"this_property": ["r²SCAN+rVV10 finite-difference Γ-point phonons with their ground state (14 atoms, 80 k-points): 56 s on 16 vCPUs (AMD EPYC).", "r²SCAN DFPT permittivity and Born charges with their ground state (14 atoms, 80 k-points, further k-points of its own for the field's response): 14 s on 16 vCPUs (AMD EPYC).", "r²SCAN+rVV10 single point with band energies, 2 runs (14 atoms, 48 k-points): 6 s (bands at 56 k-points) and 9 s (bands at 197 k-points) on 16 vCPUs (AMD EPYC).", "r²SCAN+rVV10 single point with band energies, 3 runs (14 atoms, 48 k-points): from 7 s (bands at 1 k-point) to 12 s (bands at 27 k-points) on 4 vCPUs (AMD EPYC), summing to 31 s.", "Together these used 25 vCPU-minutes."]}}